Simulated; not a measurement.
{"formula": "Zr3Pt2CuAl3", "space_group": "P-62m", "property": "relaxed structure and formation energy", "method": {"name": "r²SCAN", "program": "dft", "known_error": "On alloys and other crystals with few anions or none in our tests, it missed measured formation enthalpies by 0.05 eV per atom and volumes by 1.5% on average. Its competing phases and elements may have used any of our builds. Put on one zero, their energies agreed within 0.13 meV per atom in nine of ten, but about one magnetic run in fifty ended in another state."}, "notes": ["A learned potential took the relaxation's first steps, and DFT finished it. No distortion of lower symmetry was looked for, except any that an order of spins or orbitals brings, so the crystal may be unstable against one.", "The values with spin–orbit coupling rest on a further run, with no atom moved. All the others leave it out.", "The hull is built from a list of measured and predicted phases of these elements, in the same method. Most of those were relaxed by a learned potential and then loosely by DFT, which in a few left the potential's cell as it was.", "In our tests the cohesive energies of 22 transition metals missed by 0.4 eV per atom on average, and a compound carries its elements' errors in proportion.", "The states at the Fermi level are averaged over about 0.1 eV.", "The formation energy is relative to ω-Zr (lower in r²SCAN than its usual form), fcc Pt, fcc Cu and fcc Al.", "Our list of phases has no other structure of this formula, so none was compared."], "values": {"formation_energy_eV_per_atom": -0.888, "energy_above_hull_meV_per_atom": 38, "cohesive_energy_eV_per_atom": 5.68, "band_gap_eV": 0.0, "states_at_fermi_level_per_eV_per_atom": 0.5, "unenhanced_sommerfeld_coefficient_mJ_per_K2_per_mol_of_atoms": 1.18, "density_g_per_cm3": 8.58, "volume_Å3_per_atom": 17.38, "magnetic_order": "none", "formation_energy_with_spin_orbit_eV_per_atom": -0.891, "band_gap_with_spin_orbit_eV": 0.0, "states_at_fermi_level_with_spin_orbit_per_eV_per_atom": 0.51, "dimensions_of_bonding": 3, "is_polar": false, "nearest_neighbours_Å": {"Cu–Al": 2.52, "Pt–Al": 2.68, "Zr–Pt": 2.82}, "neighbours": {"Zr": "4 Pt at 2.82 Å, 1 Cu at 2.82 Å, 6 Al (2 at 3.07 and 4 at 3.09 Å) and 6 Zr (4 at 3.65 and 2 at 3.75 Å)", "Pt": "3 Al at 2.68 Å and 6 Zr at 2.82 Å", "Cu": "6 Al at 2.52 Å and 3 Zr at 2.82 Å", "Al": "2 Cu at 2.52 Å, 2 Pt at 2.68 Å, 2 Al at 2.91 Å and 6 Zr (2 at 3.07 and 4 at 3.09 Å)"}, "shortest_distances_of_other_pairs_Å": {"Pt–Pt": 3.75, "Cu–Cu": 3.75}, "lowest_mixture_of_other_formulas": [{"formula": "ZrPtAl", "space_group": "P-62c", "share_of_atoms": 0.5, "formation_energy_eV_per_atom": -1.139, "structure_is_from": "the Materials Project"}, {"formula": "Zr3PtCu2Al3", "space_group": "P-62m", "share_of_atoms": 0.5, "formation_energy_eV_per_atom": -0.713, "structure_is_from": "OQMD"}], "energy_above_that_mixture_meV_per_atom": 38}, "structure": {"cell": {"a": 6.94, "c": 3.75}, "sites": [["Zr", "3f", 0.4065, 0, 0], ["Pt", "2d", "1/3", "2/3", 0.5], ["Cu", "1a", 0, 0, 0], ["Al", "3g", 0.7575, 0, 0.5]], "relaxed_in": "r²SCAN", "before_relaxation": {"source": "a calculated one from the Open Quantum Materials Database", "space_group": "P-62m", "cell": {"a": 7.02, "c": 3.713}, "sites": [["Zr", "3f", 0.4015, 0, 0], ["Pt", "2d", "1/3", "2/3", 0.5], ["Cu", "1a", 0, 0, 0], ["Al", "3g", 0.7536, 0, 0.5]]}}, "notes_on_the_results": {"notes": ["No lower state came from starting with parallel or opposed spins."]}, "run_times": {"relaxation_and_ground_state": ["The learned potential PET-MAD, first guess at the structure, which DFT may not use (9 atoms): 16 s on 4 vCPUs (AMD EPYC).", "r²SCAN single point, 9 runs: from 10 s (9 atoms, 360 k-points, light settings) to 20 s (18 atoms, 5×5×5 k-mesh, spin-polarised, light settings) on 4 vCPUs (AMD EPYC), summing to 2.3 min.", "r²SCAN single point, 3 runs (18 atoms, 180 k-points, spin-polarised, light settings): 22 to 31 s each on 16 vCPUs (AMD EPYC), summing to 77 s.", "r²SCAN relaxation (9 atoms, 297 k-points, 10 steps): 47 s on 4 vCPUs (AMD EPYC).", "r²SCAN single point with band energies (9 atoms, 396 k-points, bands at 148 k-points): 12 s on 16 vCPUs (AMD EPYC).", "r²SCAN single point with density of states (9 atoms, 200 k-points, 1,600-point k-mesh for the density of states): 20 s on 4 vCPUs (AMD EPYC).", "r²SCAN+SOC single point with density of states (9 atoms, 200 k-points, 1,600-point k-mesh for the density of states): 25 s on 16 vCPUs (AMD EPYC).", "Together these used 45 vCPU-minutes."]}}